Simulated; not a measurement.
{"formula": "Ba2CuMoO6", "space_group": "I4/mmm", "property": "relaxed structure and formation energy", "method": {"name": "r²SCAN+U (U = 3 eV on Cu and 2.7 eV on Mo)", "program": "dft", "known_error": "On oxides, oxysalts and halides of mono- and divalent Cu in our tests, each left out of the fit of its elements' energies, it missed measured formation enthalpies by 0.02 eV per atom on average. Its competing phases and elements may have used any of our builds. Put on one zero, their energies agreed within 0.13 meV per atom in nine of ten, but about one magnetic run in fifty ended in another state."}, "notes": ["A learned potential took the relaxation's first steps, and DFT finished it. No distortion of lower symmetry was looked for, except any that an order of spins or orbitals brings, so the crystal may be unstable against one.", "The hull is built from a list of measured and predicted phases of these elements, in the same method. Most of those were relaxed by a learned potential and then loosely by DFT, which in a few left the potential's cell as it was.", "The energies of the metals with a U, and of O₂, F₂ and Cl₂, each have a shift that is fitted to measured formation enthalpies.", "A label such as O1 counts that element's sites, in the structure's order.", "The formation energy is relative to bcc Ba, Cu's fitted energy, Mo's fitted energy and O₂'s fitted energy.", "Our list of phases has no other structure of this formula, so none was compared.", "Its gap is called direct or indirect in the zone of the magnetic cell, which is twice as large as the crystal's primitive cell and folds its bands.", "In our tests on ten oxides and oxychlorides of divalent Cu, the gap in r²SCAN with a U missed measured ones by 0.4 eV on average, and was from 1.0 too narrow to 0.4 too wide.", "r²SCAN+U can choose the wrong magnetic order, or give one to a crystal that really has none.", "With a U, an order of the d orbitals can distort a crystal far more than it really does."], "caution": "Some of these results are doubtful; see the notes after them.", "values": {"formation_energy_eV_per_atom": -2.368, "energy_above_hull_meV_per_atom": 12, "band_gap_eV": 1.98, "gap_is_direct": false, "least_direct_gap_eV": 2.09, "density_g_per_cm3": 6.57, "volume_Å3_per_atom": 13.39, "magnetic_order": "antiferromagnetic", "kind_of_order_is_decided_in_this_method": true, "net_moment_μB_per_formula_unit": 0.0, "dimensions_of_bonding": 3, "is_polar": false, "nearest_neighbours_Å": {"Mo–O": 1.91, "Cu–O": 2.0, "Ba–O": 2.79}, "neighbours": {"Ba": "12 O (4 at 2.79 and 8 at 2.93 Å) [BaO₁₂ cuboctahedron]", "Cu": "6 O (4 at 2.00 and 2 at 2.43 Å) [CuO₆ octahedron, uneven bonds]", "Mo": "6 O (2 at 1.91 and 4 at 1.93 Å) [MoO₆ octahedron]", "O1": "1 Mo at 1.91 Å, 1 Cu at 2.43 Å (Mo–O–Cu 180°) and 4 Ba at 2.79 Å", "O2": "1 Mo at 1.93 Å, 1 Cu at 2.00 Å (Mo–O–Cu 180°) and 4 Ba at 2.93 Å"}, "shortest_distances_of_other_pairs_Å": {"Ba–Cu": 3.52, "Ba–Mo": 3.52, "Ba–Ba": 3.93, "Cu–Mo": 3.93}, "lowest_mixture_of_other_formulas": [{"formula": "Ba2MoO5", "space_group": "Pna2_1", "share_of_atoms": 0.8, "formation_energy_eV_per_atom": -2.771, "structure_is_by_analogy": true}, {"formula": "CuO", "space_group": "C2/c", "share_of_atoms": 0.2, "formation_energy_eV_per_atom": -0.813, "structure_is_from": "the Materials Project"}], "energy_above_that_mixture_meV_per_atom": 12}, "structure": {"cell": {"a": 5.556, "c": 8.676}, "sites": [["Ba", "4d", 0, 0.5, 0.25], ["Cu", "2a", 0, 0, 0], ["Mo", "2b", 0, 0, 0.5], ["O", "4e", 0, 0, 0.2804], ["O", "8h", 0.2543, 0.2543, 0]], "relaxed_in": "r²SCAN+U (U = 3 eV on Cu and 2.7 eV on Mo)", "before_relaxation": {"source": "a calculated one from the Alexandria database", "space_group": "Fm-3m", "cell": {"a": 8.201}, "sites": [["Ba", "8c", 0.25, 0.25, 0.25], ["Cu", "4a", 0, 0, 0], ["Mo", "4b", 0.5, 0.5, 0.5], ["O", "24e", 0.2613, 0, 0]]}}, "notes_on_the_results": {"notes": ["The crystal's relaxation began in space group Fm-3m with 10 atoms in the primitive cell, and didn't keep that symmetry.", "Through its 12 O, Ba shares faces with 6 Ba, 4 Cu and 4 Mo, and corners with 12 Ba. Through its 6 O, Cu shares faces with 8 Ba, and corners with 6 Mo. Through its 6 O, Mo shares faces with 8 Ba, and corners with 6 Cu.", "Occupations of the d shells' natural orbitals, out of 1 for each spin, with U = 3 eV on Cu and 2.7 eV on Mo: Cu, majority 1.00 × 2, 0.99 × 3 and minority 1.00 × 2, 0.99 × 2, 0.32; Mo, 0.42, 0.41, 0.39 × 3 in both spins.", "The electrons with a U may settle in several states, and this is the lowest that a search found in this cell. The orbitals with a U have less symmetry than the starting structure, and the atoms were free to follow."]}, "run_times": {"relaxation_and_ground_state": ["The learned potential PET-MAD, first guess at the structure, which DFT may not use (10 atoms): 14 s on 4 vCPUs (Intel Xeon).", "r²SCAN+U single point (10 atoms, 4×4×4 k-mesh, spin-polarised): 13 s on 4 vCPUs (Intel Xeon).", "r²SCAN+U search for the lowest filling of the orbitals, 3 runs (spin-polarised, light settings): from 17 s (20 atoms, 15 k-points) to 40 s (10 atoms, 16 k-points) on 4 vCPUs, summing to 75 s.", "r²SCAN+U single point, 17 runs: from 5 s (10 atoms, 75 k-points, light settings) to 21 s (20 atoms, 32 k-points, spin-polarised, light settings) on 4 vCPUs, summing to 3.5 min.", "r²SCAN+U single point (20 atoms, 256 k-points, spin-polarised): 91 s on 16 vCPUs (Intel Xeon).", "r²SCAN+U relaxation, 2 runs (10 atoms, spin-polarised): 19 s (75 k-points, 6 steps) and 28 s (5×5×5 k-mesh, 7 steps) on 4 vCPUs.", "r²SCAN+U single point with band energies, 3 runs (20 atoms, 256 k-points, spin-polarised): from 38 s (bands at 64 k-points) to 99 s (bands at 17 k-points) on 16 vCPUs, summing to 2.9 min.", "Together these used 95 vCPU-minutes."]}}